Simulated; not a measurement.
{"formula": "BiScS2", "space_group": "R-3m", "property": "electric field gradients and quadrupole couplings", "method": {"name": "r²SCAN", "program": "dft", "known_error": "In our tests on 74 crystals, 83 quadrupole couplings of various elements lay typically 10% from the measured ones, and within 25% four times in five, though small ones can be far off."}, "notes": ["The gradients are for atoms at rest. Vzz is the tensor's principal value of largest size. A coupling is the size of eQVzz/h, for the isotope's tabulated quadrupole moment Q (Stone, IAEA, INDC(NDS)-0833, 2021, and for Bi arXiv:2503.19488). The gradients are calculated with harder PAW data than usual, which can change the gradients at elements other than Bi by about a tenth.", "Spin–orbit coupling is left out, which can move the gradients at and beside Bi. In our tests it moved some heavy elements' by next to nothing, and Bi's in Bi₂Se₃ by over half."], "caution": "Some of these results are doubtful; see the notes after them.", "structure": {"cell": {"a": 3.682, "c": 25.255}, "sites": [["Bi", "3a", 0, 0, 0], ["Sc", "3b", 0, 0, 0.5], ["S", "6c", 0, 0, 0.1101]], "relaxed_in": "r²SCAN", "starting_structure": "a calculated one from the Alexandria database"}, "values": {"sites": {"Bi": {"Vzz_1e21_V_per_m2": 74.9, "asymmetry": 0.0, "Vzz_axis": "along c (towards a neighbouring S)", "isotope": "209Bi", "quadrupole_coupling_size_MHz": 765, "highest_NQR_line_MHz": 127}, "Sc": {"Vzz_1e21_V_per_m2": -0.48, "asymmetry": 0.0, "isotope": "45Sc", "quadrupole_coupling_size_MHz": 2.56, "highest_NQR_line_MHz": 0.548}, "S": {"Vzz_1e21_V_per_m2": 5.77, "asymmetry": 0.0, "isotope": "33S", "quadrupole_coupling_size_MHz": 9.68, "highest_NQR_line_MHz": 4.84}}}, "ground_state": {"method": "r²SCAN", "program": "dft", "energy_above_hull_meV_per_atom": 50, "magnetic_order": "none"}, "notes_on_the_results": {"notes": ["By Löwdin's projections, Bi's p orbital along the axis of Vzz holds 0.64 electrons, and the two across it 1.03 each on average. These counts move charge from anions to cations, so they compare only between sites with like neighbours, and to about 0.03 electron. In our tests such counts followed large changes of a gradient, but not always those of about 10%.", "At Sc and S, a coarser mesh of k-points may change the gradient by up to a quarter, or by 0.04 × 10²¹ V/m² where it is small."]}, "run_times": {"this_property": ["r²SCAN single point with electric field gradients, 2 runs (4 atoms, 800 eV cutoff): 15 s (5,324 k-points) and 27 s (10,800 k-points) on 16 vCPUs (AMD EPYC).", "r²SCAN single point (4 atoms, 2,700 k-points): 17 s on 4 vCPUs (AMD EPYC).", "Together these used 12 vCPU-minutes."]}}